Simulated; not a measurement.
{"formula": "SrLa2SnN4", "space_group": "Cmcm", "property": "Mössbauer parameters", "of": {"nucleus": "119Sn"}, "method": {"name": "r²SCAN", "program": "dft", "known_error": "In our tests its isomer shifts missed 27 measured ones by 0.12 mm/s on average, and its splittings were typically a quarter off, and too large for tin(II)."}, "notes": ["The parameters are for atoms at rest. Velocities are for the γ ray of 23.87 keV. The splitting has the sign of eQVzz, for the excited level's tabulated quadrupole moment Q of −132 mb (Stone, IAEA, INDC(NDS)-0833, 2021).", "The isomer shift is against CaSnO₃ or SnO₂, from the density at the nucleus by a straight line that is fitted to the measured shifts of 27 sites. How well it ranks similar crystals hasn't been tested.", "Spin–orbit coupling is left out, which can move the gradients at and beside Sn. In our tests it moved some heavy elements' by next to nothing, and Bi's in Bi₂Se₃ by over half."], "structure": {"cell": {"a": 3.638, "b": 12.597, "c": 12.733}, "sites": [["Sr", "4c", 0, 0.1053, 0.25], ["La", "8f", 0, 0.3707, 0.0334], ["Sn", "4c", 0, 0.837, 0.25], ["N", "4a", 0, 0, 0], ["N", "4c", 0, 0.4331, 0.25], ["N", "8f", 0, 0.2617, 0.6224]], "relaxed_in": "r²SCAN", "starting_structure": "a calculated one from the Alexandria database"}, "values": {"sites": {"Sn": {"isomer_shift_mm_per_s": 1.1, "quadrupole_splitting_mm_per_s": 1.06, "Vzz_1e21_V_per_m2": -12.5, "asymmetry": 0.34, "Vzz_axis": "along c"}}}, "ground_state": {"method": "r²SCAN", "program": "dft", "energy_above_hull_meV_per_atom": 73, "magnetic_order": "none"}, "notes_on_the_results": {"notes": ["By Löwdin's projections, Sn's valence shell holds 0.96 s and 1.88 p electrons, of which the p orbital along the axis of Vzz holds 0.65 electrons, and the two across it 0.61 each on average. These counts move charge from anions to cations, so they compare only between sites with like neighbours, and to about 0.03 electron. In our tests an imbalance of under 0.2 electron followed the gradient poorly. In a few test crystals an s electron was worth about +3.6 mm/s of shift, and a p electron −0.4.", "The remaining notes are on the crystal's structure and ground state.", "At its size, the gap in r²SCAN is typically 20 to 40% too narrow, by our tests, and can be under half the real one."]}, "run_times": {"this_property": ["r²SCAN single point with electric field gradients (16 atoms, 180 k-points): 19 s on 4 vCPUs (AMD EPYC).", "r²SCAN single point (16 atoms, 180 k-points): 29 s on 4 vCPUs (AMD EPYC).", "Together these used 3.2 vCPU-minutes."]}}